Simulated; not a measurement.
{"formula": "Sc8Ge3SbTe4", "space_group": "R-3m", "property": "plasma frequency and Fermi velocity", "method": {"name": "r²SCAN", "program": "The DFT code and BoltzTraP2 26.3.1", "known_error": "In our tests on 28 metals, its plasma frequencies missed the measured ones by 13% in the median and were mostly too high, most of all in the magnets Fe and FeSn, at 1.7 and 2.6 times the measured."}, "notes": ["BoltzTraP2 interpolated the bands from 65 irreducible k-points. The sums over the Fermi surface are at 300 K, without spin–orbit coupling. The plasma frequency is Drude's, unscreened. All electrons are taken to have one mean free path λ, which isn't calculated. Correlations that make electrons heavier are left out."], "values": {"plasma_frequency_eV": 2.68, "rms_fermi_velocity_1e5_m_per_s": 5.8, "resistivity_times_mean_free_path_1e-16_ohm_m2": 40.2, "lowest_plasma_frequency_eV": 2.55, "highest_plasma_frequency_eV": 2.75, "resistivity_times_mean_free_path_along_best_axis_1e-16_ohm_m2": 38.9, "resistivity_times_mean_free_path_along_worst_axis_1e-16_ohm_m2": 43.2}, "structure": {"cell": {"a": 8.112, "c": 20.165}, "sites": [["Sc", "6c", 0, 0, 0.2391], ["Sc", "18h", 0.16, 0.84, 0.0928], ["Ge", "9d", 0.5, 0, 0.5], ["Sb", "3b", 0, 0, 0.5], ["Te", "3a", 0, 0, 0], ["Te", "9e", 0.5, 0, 0]], "relaxed_in": "r²SCAN", "starting_structure": "a calculated one from the Alexandria database"}, "ground_state": {"method": "r²SCAN", "program": "dft", "energy_above_hull_meV_per_atom": 13, "magnetic_order": "none"}, "notes_on_the_results": {"notes": ["The plasma frequency is 2.75 eV in the ab plane and 2.55 along c, with a root mean square of 2.68. On their own k-mesh, these sums have 0.20 states per eV and atom at the Fermi level.", "The resistivity times λ is 38.9 × 10⁻¹⁶ Ω m² in the ab plane and 43.2 along c, with a harmonic mean of 40.2."]}, "run_times": {"this_property": ["r²SCAN single point with band energies, 3 runs (16 atoms, 5×5×5 k-mesh): from 15 s (bands at 32 k-points) to 35 s (bands at 320 k-points) on 16 vCPUs, summing to 66 s.", "BoltzTraP2, band interpolation and Boltzmann transport, 2 runs (16 atoms): 2 s (5 bands, 32 irreducible k-points) and 2 s (7 bands, 65 irreducible k-points) on 4 vCPUs (Intel Xeon).", "Together these used 18 vCPU-minutes."]}}